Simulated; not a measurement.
{"formula": "SrSi7N10", "space_group": "Pc", "property": "Seebeck coefficient against doping and temperature", "of": {"carriers": "electrons"}, "method": {"name": "Boltzmann equation at a constant relaxation time, on HSE06's bands with spin–orbit coupling, as our own script fitted them to its levels and r²SCAN's", "program": "The DFT code and BoltzTraP2 26.3.1", "known_error": "In our only tests with gaps over 1 eV in r²SCAN, on three oxides and TiCoSb, whose gaps reach 2.2 eV, it fell short of all 14 measured coefficients, typically by a third."}, "notes": ["BoltzTraP2 interpolated the bands from 171 k-points that symmetry leaves distinct, and misses further points near the edges by about 1 meV.", "Each mass is that of one parabolic band with as many electrons and the same conductivity or Seebeck coefficient.", "The values without an axis are for grains of all orientations side by side. In so low a symmetry the axes are the conductivity's principal ones, which are found anew at each doping and temperature.", "While one sign of carrier conducts, the coefficient depends on how the relaxation time changes with energy, and not on its length. The second set of values has scattering in proportion to the density of states, which in doped crystals missed measurements by more, nearly always falling short, and sometimes had the wrong sign.", "The highest power factor is sought among the dopings of 10¹⁷ to 10²¹ per cm³ that give the coefficient the carriers' own sign, and leave the Fermi level within 0.5 eV of the gap.", "Doping only moves the Fermi level in the static crystal's bands, which is crude at 10²¹ per cm³. Phonon drag and polarons are left out, and whether the crystal can be so doped or so heated isn't calculated.", "The remaining notes are on the crystal's structure and ground state.", "The gap in r²SCAN is typically 20 to 30% too narrow, by our tests."], "values": {"net_doping_per_cm3": [1e+18, 1e+19, 1e+20, 1e+21], "seebeck_coefficient_microvolt_per_K": {"300 K": [-397, -207, -65, -28], "600 K": [-488, -292, -121, -49], "900 K": [-548, -352, -172, -70]}, "seebeck_coefficient_with_scattering_by_density_of_states_microvolt_per_K": {"300 K": [-346, -162, -36, 29], "600 K": [-433, -239, -69, 55], "900 K": [-483, -287, -102, 46]}, "seebeck_coefficient_by_axis_microvolt_per_K": {"best conducting": {"300 K": [-398, -208, -66, -36], "600 K": [-489, -294, -123, -56], "900 K": [-552, -356, -177, -74]}, "second": {"300 K": [-398, -208, -66, -32], "600 K": [-490, -295, -125, -55], "900 K": [-554, -358, -179, -77]}, "third": {"300 K": [-395, -205, -62, 4], "600 K": [-482, -287, -111, -17], "900 K": [-535, -338, -154, -43]}}, "conductivity_over_relaxation_time_1e18_per_ohm_m_s": {"300 K": [0.058, 0.57, 5.2, 24], "600 K": [0.054, 0.53, 4.9, 22], "900 K": [0.047, 0.46, 4.1, 20]}, "conductivity_over_relaxation_time_by_axis_1e18_per_ohm_m_s": {"best conducting": {"300 K": [0.063, 0.62, 5.8, 31], "600 K": [0.059, 0.59, 5.4, 28], "900 K": [0.052, 0.51, 4.7, 25]}, "second": {"300 K": [0.06, 0.6, 5.6, 30], "600 K": [0.057, 0.56, 5.2, 27], "900 K": [0.05, 0.5, 4.5, 24]}, "third": {"300 K": [0.05, 0.5, 4.4, 12], "600 K": [0.046, 0.45, 4.0, 12], "900 K": [0.038, 0.37, 3.2, 11]}}, "fermi_level_above_the_conduction_band_bottom_eV": {"300 K": [-0.05, 0.02, 0.15, 0.46], "600 K": [-0.17, -0.04, 0.13, 0.44], "900 K": [-0.3, -0.12, 0.09, 0.4]}, "conductivity_mass_in_electron_masses": {"300 K": [0.49, 0.49, 0.54, 1.2], "600 K": [0.52, 0.53, 0.58, 1.3], "900 K": [0.6, 0.61, 0.68, 1.4]}, "seebeck_mass_in_electron_masses": {"300 K": [0.47, 0.47, 0.48, 0.92], "600 K": [0.48, 0.48, 0.49, 0.82], "900 K": [0.51, 0.51, 0.54, 0.8]}, "highest_power_factor_over_relaxation_time_1e10_W_per_m_K2_s": {"300 K": 2.8, "600 K": 7.2, "900 K": 12}, "doping_at_that_power_factor_per_cm3": {"300 K": 3e+19, "600 K": 7e+19, "900 K": 2e+20}, "seebeck_coefficient_at_that_power_factor_microvolt_per_K": {"300 K": -138, "600 K": -145, "900 K": -143}, "gap_of_these_bands_eV": 5.32}, "structure": {"cell": {"a": 6.835, "b": 6.729, "c": 9.61, "beta": 106.11}, "sites": [["Sr", "2a", 0.005, 0.0507, 0.0054], ["Si", "2a", 0.1015, 0.3761, 0.3556], ["Si", "2a", 0.2852, 0.3654, 0.6721], ["Si", "2a", 0.4121, 0.0258, 0.3372], ["Si", "2a", 0.467, 0.3708, 0.9773], ["Si", "2a", 0.5972, 0.0267, 0.649], ["Si", "2a", 0.6548, 0.3805, 0.2811], ["Si", "2a", 0.8419, 0.395, 0.5913], ["N", "2a", 0.0635, 0.3821, 0.532], ["N", "2a", 0.2037, 0.156, 0.3335], ["N", "2a", 0.2471, 0.416, 0.8405], ["N", "2a", 0.3827, 0.1317, 0.6879], ["N", "2a", 0.4524, 0.4619, 0.1411], ["N", "2a", 0.5043, 0.1175, 0.9931], ["N", "2a", 0.6319, 0.1298, 0.3006], ["N", "2a", 0.6644, 0.4986, 0.4406], ["N", "2a", 0.7952, 0.1659, 0.6437], ["N", "2a", 0.872, 0.422, 0.2263]], "relaxed_in": "r²SCAN", "starting_structure": "a calculated one from the Materials Project"}, "ground_state": {"method": "r²SCAN", "program": "dft", "energy_above_hull_meV_per_atom": 16, "magnetic_order": "none"}, "notes_on_the_results": {"notes": ["The bands are r²SCAN's, corrected by a fit to HSE06's own levels at 36 k-points. Near the edges the fit misses a point that is left out of it by about 2 meV, on average.", "The bands have a gap of 5.32 eV, against a gap of 4.55 eV in r²SCAN with spin–orbit coupling.", "Within 0.3 eV of their bottom, the conduction bands have minima at Γ (one valley)."]}, "run_times": {"this_property": ["r²SCAN+SOC single point with band energies, 6 runs (36 atoms, 24 k-points): from 25 s (bands at 6 k-points) to 2.0 min (bands at 67 k-points) on 16 vCPUs (AMD EPYC), summing to 6.7 min.", "Gaussian-process model of a hybrid's correction to the bands, 3 runs: 2 to 3 s each on 4 vCPUs (AMD EPYC), summing to 7 s.", "HSE06+SOC single point with band energies, 4 runs (36 atoms, 12 k-points, light settings): from 2.2 min (bands at 6 k-points) to 2.6 min (bands at 9 k-points) on 32 vCPUs (AMD EPYC), summing to 9.6 min.", "BoltzTraP2, band interpolation and Boltzmann transport (36 atoms, 34 bands, 171 irreducible k-points): 8 s on 4 vCPUs (AMD EPYC).", "BoltzTraP2, band interpolation and search for valleys (36 atoms, 34 bands, 171 irreducible k-points): 3 s on 4 vCPUs (AMD EPYC).", "Together these used 6.9 vCPU-hours."]}}